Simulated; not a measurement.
{"formula": "Rb3NaW2O8", "space_group": "P-3m1", "property": "refractive index and optical absorption", "method": {"name": "r²SCAN by independent particles, moved to HSE06's gap, without excitons, local fields, phonons or spin–orbit coupling", "program": "dft", "known_error": "In our tests on 54 crystals with direct gaps over 1.2 eV, it missed the refractive index measured below the gap by 3% on average, while Abbe numbers were about a quarter too high, and absorption near the edge was often only half the measured."}, "notes": ["If p, d or f levels of W form a band edge, spin–orbit coupling mixes them, which can brighten a weak or forbidden transition, though not one that parity forbids.", "The onsets share the error of HSE06's gap. In our tests on 35 oxides of early transition metals to which it gave over 4 eV, HSE06's gap was always wider than the measured one, mostly an edge of absorption, by 1.0 eV on average.", "The remaining notes are on the crystal's structure and ground state.", "In a wide-gap oxide of Ti, V, Nb, Ta, Mo or W, the gap in r²SCAN is typically 0 to 15% below the measured edge of absorption, by our tests."], "values": {"refractive_index_at_long_wavelengths": 1.73, "electronic_permittivity": 2.98, "refractive_index_at_589_nm": 1.75, "refractive_index_at_589_nm_by_polarisation": {"across c": 1.74, "along c": 1.77}, "birefringence_at_long_wavelengths": 0.032, "birefringence_at_589_nm": 0.034, "abbe_number": 43, "onset_of_direct_absorption_at_1_per_μm_eV": 6.7, "onset_above_band_gap_eV": 0.21, "onset_of_direct_absorption_at_10_per_μm_eV": 6.78, "direct_absorption_at_589_nm_per_μm": 0, "efficiency_of_an_ideal_solar_cell_0.5_μm_thick_by_direct_absorption_percent": 0.0}, "structure": {"cell": {"a": 6.148, "c": 7.902}, "sites": [["Rb", "1a", 0, 0, 0], ["Rb", "2d", "1/3", "2/3", 0.3422], ["Na", "1b", 0, 0, 0.5], ["W", "2d", "1/3", "2/3", 0.7778], ["O", "2d", "1/3", "2/3", 0.0018], ["O", "6i", 0.1771, 0.8229, 0.6958]], "relaxed_in": "r²SCAN", "starting_structure": "a calculated one from the Materials Project"}, "ground_state": {"method": "r²SCAN", "program": "dft", "energy_above_hull_meV_per_atom": 1, "magnetic_order": "none"}, "notes_on_the_results": {"notes": ["Every transition is moved up by 0.92 eV, which makes the least direct gap 6.54 eV, as in HSE06. The band gap in HSE06 is 6.49 eV, and without phonons nothing is absorbed between the two.", "The transition across r²SCAN's least direct gap, at Γ, is weak: its Kane energy 2|p|²/m is 0.29 eV, as a mean over polarisations (0.43 across c and 0.00 along c). That is summed over the 3 transitions within about 0.03 eV of the lowest. The first transition at that point whose mean Kane energy is 1 eV or more lies 0.24 eV higher.", "The polarisations' onsets lie close together: their spread, from where one reaches 1 per μm to where all do, is 0.04 eV.", "Up to 14 eV, the mean ε₂, smoothed, has peaks of 6.4 at 7.0 eV, 3.8 at 8.7 eV and 4.7 at 10.2 eV."]}, "run_times": {"this_property": ["HSE06 single point with band energies (14 atoms, 18 k-points, bands at 2 k-points): 13 s on 16 vCPUs (AMD EPYC).", "r²SCAN single point with independent-particle optics, 2 runs (14 atoms, 100 k-points): 15 s (1 k-point for the optics, 44 empty bands) and 3.4 min (65 empty bands) on 4 vCPUs (AMD EPYC).", "Together these used 18 vCPU-minutes."]}}